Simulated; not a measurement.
{"formula": "KTl2VS4", "space_group": "Pmn2_1", "property": "electric field gradients and quadrupole couplings", "method": {"name": "r²SCAN+rVV10", "program": "dft", "known_error": "In our tests on 74 crystals, 83 quadrupole couplings of various elements lay typically 10% from the measured ones, and within 25% four times in five, though small ones can be far off."}, "notes": ["The gradients are for atoms at rest. Vzz is the tensor's principal value of largest size. A coupling is the size of eQVzz/h, for the isotope's tabulated quadrupole moment Q (Stone, IAEA, INDC(NDS)-0833, 2021). A site's number counts its element's sites in the structure's order.", "Spin–orbit coupling is left out, which can move the gradients at and beside Tl. In our tests it moved some heavy elements' by next to nothing, and Bi's in Bi₂Se₃ by over half.", "We haven't compared a gradient at Tl with measurement, so the known error doesn't cover it.", "The remaining notes are on the crystal's structure and ground state.", "The gap in r²SCAN+rVV10 is typically 20 to 30% too narrow, by our tests."], "caution": "Some of these results are doubtful; see the notes after them.", "values": {"sites": {"K": {"Vzz_1e21_V_per_m2": 0.87, "asymmetry": 0.77, "isotope": "39K", "quadrupole_coupling_size_MHz": 1.27, "highest_NQR_line_MHz": 0.697}, "Tl": {"Vzz_1e21_V_per_m2": -15.6, "asymmetry": 0.34}, "V": {"Vzz_1e21_V_per_m2": 2.05, "asymmetry": 0.35, "Vzz_axis": "at 85° to its shortest bond (to S)", "isotope": "51V", "quadrupole_coupling_size_MHz": 2.57, "highest_NQR_line_MHz": 0.544}, "S1": {"Vzz_1e21_V_per_m2": -1.36, "asymmetry": 0.88, "isotope": "33S", "quadrupole_coupling_size_MHz": 2.28, "highest_NQR_line_MHz": 1.28}, "S2": {"Vzz_1e21_V_per_m2": -4.08, "asymmetry": 0.95, "isotope": "33S", "quadrupole_coupling_size_MHz": 6.85, "highest_NQR_line_MHz": 3.91}, "S3": {"Vzz_1e21_V_per_m2": -2.62, "asymmetry": 0.63, "isotope": "33S", "quadrupole_coupling_size_MHz": 4.4, "highest_NQR_line_MHz": 2.34}}}, "structure": {"cell": {"a": 8.516, "b": 9.145, "c": 6.136}, "sites": [["K", "2a", 0, 0.1008, 0], ["Tl", "4b", 0.1983, 0.3428, 0.4775], ["V", "2a", 0, 0.7873, 0.5868], ["S", "2a", 0, 0.0129, 0.499], ["S", "2a", 0, 0.7719, 0.9391], ["S", "4b", 0.2144, 0.6775, 0.4878]], "relaxed_in": "r²SCAN+rVV10", "starting_structure": "a calculated one from the Alexandria database"}, "ground_state": {"method": "r²SCAN+rVV10", "program": "dft", "energy_above_hull_meV_per_atom": 79, "magnetic_order": "none"}, "notes_on_the_results": {"notes": ["By Löwdin's projections, V's d orbitals hold 3.69 electrons, and dxy + dx²−y² − (dxz + dyz)/2 − dz² is +0.05, with z along the axis of Vzz. These counts move charge from anions to cations, so they compare only between sites with like neighbours, and to about 0.03 electron. A positive imbalance makes Vzz more positive, but uneven p orbitals, which aren't counted, often outweigh it.", "Where the asymmetry is near 1, Vzz's sign and axis say little."]}, "run_times": {"this_property": ["r²SCAN+rVV10 single point with electric field gradients (16 atoms, 72 k-points): 91 s on 4 vCPUs (Intel Xeon).", "r²SCAN+rVV10 single point (16 atoms, 72 k-points): 2.0 min on 4 vCPUs (Intel Xeon).", "Together these used 14 vCPU-minutes."]}}